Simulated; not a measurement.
{"formula": "VRu2Zn", "space_group": "P4/mmm", "property": "relaxed structure and formation energy", "method": {"name": "r²SCAN", "program": "dft", "known_error": "On alloys and other crystals with few anions or none in our tests, it missed measured formation enthalpies by 0.05 eV per atom and volumes by 1.5% on average. Its competing phases and elements may have used any of our builds. Put on one zero, their energies agreed within 0.13 meV per atom in nine of ten, but about one magnetic run in fifty ended in another state."}, "notes": ["A learned potential took the relaxation's first steps, and DFT finished it. No distortion of lower symmetry was looked for, except any that an order of spins or orbitals brings, so the crystal may be unstable against one.", "The hull is built from a list of measured and predicted phases of these elements, in the same method. Most of those were relaxed by a learned potential and then loosely by DFT, which in a few left the potential's cell as it was.", "In our tests the cohesive energies of 22 transition metals missed by 0.4 eV per atom on average, and a compound carries its elements' errors in proportion.", "The states at the Fermi level are averaged over about 0.1 eV.", "The formation energy is relative to bcc V, hcp Ru and hcp Zn."], "values": {"formation_energy_eV_per_atom": -0.302, "energy_above_hull_meV_per_atom": 4, "cohesive_energy_eV_per_atom": 4.99, "band_gap_eV": 0.0, "states_at_fermi_level_per_eV_per_atom": 0.68, "unenhanced_sommerfeld_coefficient_mJ_per_K2_per_mol_of_atoms": 1.61, "density_g_per_cm3": 9.94, "volume_Å3_per_atom": 13.3, "magnetic_order": "none", "dimensions_of_bonding": 3, "is_polar": false, "nearest_neighbours_Å": {"V–Ru": 2.56, "Ru–Zn": 2.61}, "neighbours": {"V": "8 Ru at 2.56 Å, 2 Zn at 2.98 Å and 4 V at 2.99 Å", "Ru": "4 V at 2.56 Å, 4 Zn at 2.61 Å and 6 Ru (1 at 2.88, 4 at 2.99 and 1 at 3.07 Å)", "Zn": "8 Ru at 2.61 Å, 2 V at 2.98 Å and 4 Zn at 2.99 Å"}, "lowest_mixture_of_other_formulas": [{"formula": "V2Ru3Zn", "space_group": "P4/mmm", "share_of_atoms": 0.75, "formation_energy_eV_per_atom": -0.37, "structure_is_from": "OQMD"}, {"formula": "RuZn3", "space_group": "I4/mmm", "share_of_atoms": 0.167, "formation_energy_eV_per_atom": -0.175, "structure_is_from": "the Materials Project"}, {"formula": "Ru", "share_of_atoms": 0.083}], "energy_above_that_mixture_meV_per_atom": 4}, "structure": {"cell": {"a": 2.99, "c": 5.95}, "sites": [["V", "1a", 0, 0, 0], ["Ru", "2h", 0.5, 0.5, 0.2421], ["Zn", "1b", 0, 0, 0.5]], "relaxed_in": "r²SCAN", "before_relaxation": {"source": "a calculated one from the Open Quantum Materials Database", "space_group": "P4/mmm", "cell": {"a": 2.995, "c": 6.05}, "sites": [["V", "1a", 0, 0, 0], ["Ru", "2h", 0.5, 0.5, 0.2385], ["Zn", "1b", 0, 0, 0.5]]}}, "notes_on_the_results": {"notes": ["Another structure of this formula, one from the Materials Project in space group Fm-3m, lies 16 meV per atom above the crystal.", "No lower state came from starting with parallel spins."]}, "run_times": {"relaxation_and_ground_state": ["The learned potential PET-OMat, first guess at the structure, which DFT may not use (4 atoms): 7 s on 4 vCPUs (Intel Xeon).", "r²SCAN single point, 4 runs (4 atoms): from 7 s (192 k-points, spin-polarised) to 17 s (576 k-points, light settings) on 4 vCPUs, summing to 40 s.", "r²SCAN relaxation (4 atoms, 648 k-points, 7 steps): 11 s on 4 vCPUs (AMD EPYC).", "r²SCAN relaxation (4 atoms, 3,872 k-points, 5 steps): 8 s on 16 vCPUs (AMD EPYC).", "r²SCAN single point with band energies (4 atoms, 810 k-points, bands at 364 k-points): 9 s on 4 vCPUs (AMD EPYC).", "Together these used 6.6 vCPU-minutes."]}}